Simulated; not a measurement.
{"film": "ScSi", "face": "ScSi(010)", "precursor": "Sc(Me-amd)Cp2", "co_reactants": ["SiHCl3", "H2"], "abbreviations": {"HMe-amd": "N,N'-dimethylacetamidine, C4H10N2", "Me-amd": "N,N'-dimethylacetamidinate, C4H9N2", "CpH": "cyclopentadiene, C5H6", "Cp": "cyclopentadienyl, C5H5"}, "about": "A calculated cycle of thermal atomic layer deposition (ALD), in growth on one face of the film itself, so it says nothing of nucleation on another material. Its values are calculated, and use a measurement only where they say so. The precursor and the process may never have been tried, and volatility wasn't calculated. * marks an adsorbed species, (g) a gas and (s) a solid. Formulas show which atoms are joined, and no multiple bonds.", "caveat": "In rev-vdW-DF2's tests of this slab with Cl, CO and an adatom, a finer k-mesh than the energies' moved an energy of adsorption by up to 0.01 eV (0.6%), a wider cell (where the site was the same) by 0.007 eV (0.3%), and more held layers by 0.02 eV (1.1%), where the percentages are of those energies' mean size. Its low work function can bring the program's warning of density in the vacuum, but 7.5 Å more vacuum moved the energies of HN(CH₃)₂, CH₃ and Br by at most 0.001 eV (0.1% of their binding).", "series": ["Thermal ALD on ScSi(010) with SiHCl3 and then H2, in which the metal's precursor changes", "Thermal ALD on ScSi(010) from Sc(Me-amd)Cp2, in which the co-reactant changes", "Thermal ALD from Sc(Me-amd)Cp2 and SiHCl3 and then H2, in which the film or its face changes"], "conditions": "Sc(Me-amd)Cp2 at 10 Pa for 2 s, then SiHCl3 at 100 Pa for 10 s, then H2 at 100 Pa for 10 s, each followed by 5 s in vacuum.", "method": {"slab": "The slab was cut from the crystal at rev-vdW-DF2's lattice (a = 3.975, b = 9.870, c = 3.658 Å), and is 7.6 Å thick, with its lowest 50% of atoms held and Sc and Si outermost. In rev-vdW-DF2 it had the lowest surface energy of 26 endings of 9 low-index faces that aren't polar, each in its smallest cell, at chemical potentials midway between those of the film's equilibria with its two neighbouring solids.", "dft": "Plane-wave PAW DFT in our DFT code. Each adsorbed fragment and each step was calculated alone on a slab about 11 to 14 Å wide. Learned potentials proposed poses and paths, and rev-vdW-DF2 gave the structures and the adsorbates' harmonic vibrations. r²SCAN+rVV10, optB88-vdW and RPBE are single points on those. optB88-vdW is close kin to rev-vdW-DF2, so their agreement shows little. RPBE has no dispersion, and can leave a molecule unbound on those structures, which acts as a false barrier to its landing, so its kinetics means little for bulky precursors.", "network": "The steps were listed by rule: the loss of each ligand, the scissions of small fragments, chosen transfers of H and of ligands, and the ways to volatile products. A step outside that list may be faster. A metal complex or silane that any of our cycles doses is taken only in the pose in which it lands, even where a step makes it on the face. Some have a form that is lower by 0.2 to about 2 eV, so such a step can be far too slow. A larger ligand breaks down only by the one or two routes that a rough search with the learned potential PET-MAD found easiest, and takes H in one order. That choice matters: for one Ru precursor, adding other cycles' carbon fragments cut the growth 7 to 600 times, and the precursor's own deposition thousands of times.", "rates": "Harmonic transition-state theory, on the adsorbates' own modes less a saddle's lowest, with those under 50 cm⁻¹ raised to that, and ideal gases with their full entropy. There's no tunnelling, and equivalent paths count once. Diffusion and a molecule's landing in its adsorbed state are assumed to have no barrier. An atom joins or leaves a solid, with no barrier, as a bare adatom. On a flat face a lone one usually lies well above the solid, so the last ligand may leave more easily at a real step or island. A metal atom can also do so with one of the face's O, as at a kink, and in a further run with one halogen. Either can give etching, which may or may not be real. Where DFT's layers of a compound film's own elements, or of Al or Zn, gather into islands, atoms also pass straight between those and the solids, which can speed etching as well as growth, though a step's values are a lone adatom's. Other atoms first have to leave theirs.", "simulation": "Our own mean-field rate equations, with 15 sites a nm² and nothing fitted to measurements, ran from the clean face for up to 100 cycles. Residues can go on building up for thousands, so even a growth that isn't marked as still changing may later fall, or stop. By-products never return, one with a metal, Si or B but no C or H leaves no faster than its vapour pressure in that functional allows (where it isn't also a reactant, and the calculated solids and 100 Pa of O2 can make it up; RPBE's is often many powers of ten above the others', and can give false etching), and the face keeps its structure. In a cycle, residues stay on top and block the face, and a solid that their chemical potentials favour is only noted. The precursor was also run by itself, on the steps that all its cycles on this face share, and once more with its metal's carbides, nitrides, oxides and phosphides free to grow and one atomic layer of the film within reach. Any carbon of its own can also become graphite, with no barrier, in a third such run, and in no other. In those three its own O, and its N except on a nitride, are crowded as its other fragments are. No other solid has a surface of its own, so the model can miss the growth of an oxide that ends a real window. The cycles ended sooner only where they repeated exactly, or were very slow to integrate. Any others are marked as still changing if their deposit varied by over 5% plus 0.005 atoms a nm² in the last 30, unless they swing. A swing's mean can depend on the time steps. The metal and each calculated compound of the film's two elements can grow, with no barrier to nucleation or to mixing, though a bare metal atom reaches a compound only through its pure solid, and one atomic layer of the earlier film can react in each cycle, or in the whole of a reactant's run by itself. Many windows rest on that depth. Si or B that nothing takes up stays adsorbed, so its dose limits itself by assumption. Bare foreign adatoms that are under 1e-20 a site name no solid, unless the face also holds islands of them, or bare carbon chains.", "crowding": "A fragment's binding weakens as in DFT's layers of it, or of one with the same two or more atoms other than H, and steeply beyond the densest, which a small cell can make too sharp for a large ligand. Any other, and NH3, is raised by the layer's spreading pressure times its van der Waals footprint, and if it's volatile by at most its binding. Any attraction in DFT's layers is left out, unless single atoms gather into islands. A gas with a calculated vapour pressure counts as volatile above 1e-4 Pa, a sharp switch that can itself start or stop the growth. Only this cycle's own layers lend their curves, so another cycle on this face may crowd the same fragment differently. A molecule that may lie on top of the layer takes almost no room, so one that evaporates slowly can pile up past a layer. A metal complex's saddle is raised as its reactants are, and any other by the mean of its two sides. There are no hydrogen bonds between unlike species, so NH3 and H2O are hindered too much. In 5678 of our rev-vdW-DF2 calculations of a fragment or a saddle in a layer of another, made after this rule was chosen, the mean rise was 0.52 eV, and 0.80 eV by this rule, whose mean error was 0.50 eV (77% of the rises' mean size). 40% of those layers were of O, CO, Cl or F, and 75% on pure metals. A full layer can jam, since a step's products need their whole size in it, which can give a false lack of growth. Growth can be very sensitive to those sizes: making one residue 7% smaller cut one cycle's a hundredfold, and giving fragments that differ only in H their own sizes, in place of one, moved some onsets by over 200 K, in several functionals alike. The model also assumes that H crowds only H, that bare metal atoms crowd only each other, that a co-reactant's own O, N, halogen, Si, B, Al or Zn species crowd only each other (but for O beside a halide or oxide precursor), and that all the rest crowd each other. In DFT's layers those groups do crowd each other. The assumption stands in for a real layer's defects and for reactions on top of it, so the groups' amounts can add up to more than a real face holds. One further run has a single group. Where a layer was calculated in two cells, and its lone fragment binds more strongly in the wider one than in the narrower, that gain is left out, as is any smaller repulsion."}, "checks_against_measurements": ["This model missed our pass mark against published processes (70% of each outcome right, and temperatures within 50 K, better than guessing their median and 75% in order). So did an earlier version, whose cases guided its changes. It ran at its own doses, on flat faces, and is fitted to no case, but wasn't built blind to any. Growth counted, self-limited or not, at any temperature that the paper tried, unless one foreign solid stayed favoured. The figures are rev-vdW-DF2's. Its new cases are too few for a pass. Of 6 processes that grew the metal, it grew it in 3, but all of those are just old cases with one more dose. In 6 that grew an oxide or a nitride, it grew no metal, but nothing else either. For 7 precursors, its temperatures of decomposition were a mean 219 K from the published ones (42% of the absolute temperature; +162 K with its sign), or 120 K (23%; +40 K) if their carbon can become graphite, against 85 K for guessing their median. Many of the published ones are only upper bounds, and one is disputed. On the old cases, which are no test of the changes, it grew the metal in 19 of the 24 that did (RPBE in 4, and rev-vdW-DF2 in 2 if every adsorbate crowds every other), and wrongly in 3 of the 11 that didn't. It was off by 78 K (16%; +58 K) in 18 lowest reported temperatures of growth, against 47 K for guessing, and by 267 K (50%; +255 K) in 8 of decomposition, or 126 K (24%; +37 K) with graphite, against 86 K. Temperatures outside 50 to 650 °C count as those ends, and without graphite 9 of the 15 precursors didn't decompose below 650 °C. Most of the processes that grew the metal burn the ligands of Ru, Rh or Ir, and none confirms the model's growth from a chloride, or of a silicide or an aluminide.", "The model also missed our pass mark on published processes for Co, Cu, Ni, Pt, W and four nitrides, with no silicide or aluminide among them. They were listed beforehand, but the model was then changed after runs on closely related cycles, and a few weren't calculated. In rev-vdW-DF2 it grew the metal in 13 of 15 that did (7 if every adsorbate crowds every other, and 4 in RPBE), though two of those were only a Cu precursor's own decomposition. The count stayed at 13 until more of nitrogen's steps were added, which made it 14, but that came after these results had been seen, so the gain is no test. It grew the metal in just 2 of 12 more that had been set aside as poorer tests. It grew a conducting nitride in 2 of 10 that did, and only from 450 °C. Of 28 that gave an oxide, another nitride or nothing, it wrongly grew the conductor in 11 (4 with that crowding), and nothing in 14. With O₂ or O₃ as the only co-reactant, all 12 processes of Co, Cu, Ni and W really gave oxides, but it gave the metal in 7. It was off by a mean 122 K (23% of the absolute temperature; +89 K with its sign) in 11 lowest reported temperatures of growth, most of all on the nitrides, against 79 K for guessing their median. In 11 temperatures of decomposition, many only bounds and none on Cu or Ni, it was off by 264 K (51%; +264 K), or 135 K (26%; +84 K) with graphite, against 66 K. Those figures count as 650 °C the 2 that didn't grow below that, and the 7 that didn't decompose (1 with graphite).", "Against the tabulated enthalpies of 26 whole reactions of 12 precursors (halides, carbonyls and RuO₄), for each molecule of precursor, the mean absolute error was 1.57 eV (47% of the mean size) in rev-vdW-DF2, 1.59 (47%) in r²SCAN+rVV10, 1.94 (57%) in optB88-vdW and 1.76 (52%) in RPBE. Every one was too far uphill in every method, so the methods' spread doesn't show this error. VASP repeated three of them in all but RPBE, and was a further 0.05 to 0.36 eV uphill (2% to 13% of the error). In rev-vdW-DF2, 93 differences between them of over 0.3 eV (5.1 on average) were 15% off, and 95% had the right sign. So rev-vdW-DF2 missed our pass mark (0.5 eV and 15%). For 3 that burn two precursors' ligands, the mean absolute error was 5.53 eV (8.9% of the mean size) in rev-vdW-DF2, 4.46 (7.1%) in r²SCAN+rVV10, 5.67 (9.1%) in optB88-vdW and 4.88 (7.8%) in RPBE. So rev-vdW-DF2 missed our pass mark (the same).", "Against 15 barriers of small molecules on Ru, Rh, Ir and NiAl, derived from measurements (three are those of functionals that match molecular beams, one of them RPBE), the mean absolute error was 0.41 eV (46% of the mean size) in rev-vdW-DF2, 0.50 (55%) in r²SCAN+rVV10, 0.35 (39%) in optB88-vdW and 0.16 (18%) in RPBE. On average rev-vdW-DF2 put the 7 from the gas 0.56 eV (77%) too low, the 5 splittings on the surface 0.29 eV (31%) too low and the 3 recombinations 0.28 eV (22%) too high. In rev-vdW-DF2, 29 differences between them of over 0.2 eV (0.87 on average) were 58% off, and 86% had the right sign. So rev-vdW-DF2 missed our pass mark (0.2 eV and 25%, with differences under 50% off and 85% right in sign). RPBE met it. Trends between faces are barely tested. No measured case had a halogen, a precursor or a large ligand, or was on Mo or a silicide.", "Against 9 binding energies of H, O and small molecules on Ru, Rh and Ir, derived from measurements, the mean absolute error was 0.33 eV (29% of the mean size) in rev-vdW-DF2, 0.49 (43%) in r²SCAN+rVV10, 0.33 (29%) in optB88-vdW and 0.29 (25%) in RPBE. In rev-vdW-DF2, all of them were too strong. RPBE's error is mostly that of NH₃ and two alkanes, which it binds too weakly or not at all. In rev-vdW-DF2, 7 differences between them of over 0.2 eV (0.61 on average) were 25% off, and 100% had the right sign. So rev-vdW-DF2 missed our pass mark (0.2 eV and 25%, with differences under 50% off and 85% right in sign). Trends between faces are barely tested. No measured case had a halogen, a precursor or a large ligand, or was on Mo or a compound."], "this_network": {"fragments": 108, "steps": {"with a saddle": 138, "with no saddle on their lowest proposed path": 10, "with an estimated top": 9, "dropped, since a fragment of theirs falls apart by itself": 5, "left out for want of a value": 3}, "layers": 19, "left_out": ["Sc(Me-amd)Cp2* + H* → ScCp2* + HMe-amd*", "SiCl* + H* → HCl* + Si*", "SiHCl* → SiCl* + H*"]}, "how_steps_are_given": "Each functional's list is the reaction energy and the barrier (electronic, in eV), and log10 of the rate constant per second at 200, 300 and 400 °C. All are for the bare face, and count from reactants that lie apart, so crowding changes them. A rate is the constant times each reactant's coverage, and a landing's is for one site at its dose's pressure. The bonds and the prefactor are rev-vdW-DF2's, and the prefactor goes with the electronic barrier at 300 °C. The lists of fastest steps rank only scissions, chosen transfers and desorption, and not additions or most other reverse steps, which may be faster.", "cycle": {"simulation": "rev-vdW-DF2's at 450 °C", "outcome": "self-limited growth, with solid C favoured", "its last cycle's balance for each Sc atom, to two figures, without traces but with side reactions, which an endless supply of gas can make huge": "1.1 Sc(Me-amd)Cp2(g) + 14000 SiHCl3(g) → ScSi(s) + 0.062 ScCl3(g) + 6.5 SiCl4(g) + 2.4 CpH(g) + 14000 SiCl2(g) + 0.95 C2H2(g) + 0.81 HCN(g) + 6.7 H2(g) + 0.66 N2(g) + 0.2 CH4(g) + 14000 HCl(g)", "doubt": "For its gases to leave at 450 °C, the model's crowding has to weaken their binding: SiCl4's by at least 1.8 eV. On a real face they may stay, or react in another way.", "route": "One closed route along that cycle's net flows, for one unit of ScSi. Others run beside it, so its net reaction needn't be the balance. On balance this route takes up no H2.", "net": {"reaction": "Sc(Me-amd)Cp2(g) + 2 SiHCl3(g) → ScSi(s) + SiCl4(g) + 5/2 CpH(g) + 1/4 C2H2(g) + HCN(g) + 5/4 H2(g) + 1/2 N2(g) + 2 HCl(g)", "agreement": "The functionals agree on the sign at 300 °C, where they differ by up to 1.98 eV, or 80% of its mean size.", "by_other_methods": {"about": "Enthalpy at 298 K, partly from measurement. The gases and the solid's free atoms are in each method, in Gaussians, with rev-vdW-DF2's vibrations. The atoms condense by their elements' measured enthalpies of sublimation (CRC Handbook, 2000), and a compound forms from its elements in rev-vdW-DF2. It has no spin–orbit coupling, whose lowering of a heavy atom would put deposition further downhill. No rate or simulation uses it. Against the tabulated enthalpies of 12 reductions of gaseous halides and oxides by H₂, the mean absolute error was 0.46 eV (20% of the mean size) in ωB97M-V, 0.55 (23%) in ωB97M(2) and 0.35 (15%) in CCSD(T). So ωB97M-V missed our pass mark (0.5 eV and 15%). On the 26 reactions by which the slabs' methods were checked, the mean absolute error was 0.72 eV (21% of the mean size) in ωB97M-V, 0.85 (25%) in ωB97M(2) and 0.32 (9.4%) in CCSD(T). On the 3 that burn ligands, the mean absolute error was 1.68 eV (2.7% of the mean size) in ωB97M-V, 1.68 (2.7%) in ωB97M(2) and 0.32 (2.1%) in CCSD(T) (on the 1 that gave a value). No scored case had Rh or Ir.", "enthalpy_at_25_°C_eV": {"CCSD(T)": 6.72, "ωB97M-V": 6.78, "ωB97M(2)": 6.74}}}, "doses": [{"dose": "Sc(Me-amd)Cp2", "sum": "3/2 ScSi(s) + Sc(Me-amd)Cp2(g) + 1/2 C2* → 1/2 Sc5Si3(s) + 5/2 cyclo[CCCCHCH]* + HCN(g) + 1/2 CHCC* + 25/4 H2(g) + N*", "steps": [{"step": "Sc(Me-amd)Cp2(g) → Sc(Me-amd)Cp2*", "rev-vdW-DF2": [-2.62, 0.0, 3.7, 3.7, 3.6], "r²SCAN+rVV10": [-2.67, 0.0, 3.7, 3.7, 3.6], "optB88-vdW": [-2.8, 0.0, 3.7, 3.7, 3.6], "RPBE": [0.06, 0.06, -6.1, -5.9, -5.7]}, {"step": "Sc(Me-amd)Cp2* → Sc(Me-amd)(Cp)* + (Cp)*", "rev-vdW-DF2": [-0.71, 0.1, 12.4, 12.6, 12.7], "r²SCAN+rVV10": [-0.68, 0.09, 12.5, 12.6, 12.7], "optB88-vdW": [-0.67, 0.07, 12.7, 12.8, 12.9], "RPBE": [-1.14, 0.0, 13.0, 13.1, 13.1], "bonds_at_the_saddle": "Sc–C 3.10 Å", "log10_prefactor": 13.4}, {"step": "Sc(Me-amd)(Cp)* → Sc(Me-amd)* + (Cp)*", "rev-vdW-DF2": [1.22, 1.71, -4.7, -1.6, 0.6], "r²SCAN+rVV10": [1.19, 1.7, -4.5, -1.5, 0.7], "optB88-vdW": [1.2, 1.64, -3.9, -0.9, 1.2], "RPBE": [1.04, 1.59, -3.4, -0.5, 1.5], "bonds_at_the_saddle": "Sc–C 3.18 Å", "log10_prefactor": 13.5}, {"step": "Sc(Me-amd)* → Sc(CH3NC(CH3)NCH2)* + H*", "rev-vdW-DF2": [0.11, 1.01, 3.6, 5.2, 6.3], "r²SCAN+rVV10": [0.11, 1.07, 2.9, 4.6, 5.8], "optB88-vdW": [0.07, 1.01, 3.6, 5.2, 6.3], "RPBE": [0.16, 1.1, 2.6, 4.4, 5.6], "bonds_at_the_saddle": "C–H 1.71 Å", "log10_prefactor": 14.1}, {"step": "Sc(CH3NC(CH3)NCH2)* → Sc* + CH3NC(CH3)NCH2*", "rev-vdW-DF2": [1.33, 1.63, -4.8, -1.7, 0.4], "r²SCAN+rVV10": [1.5, 1.83, -6.8, -3.5, -1.1], "optB88-vdW": [1.31, 1.59, -4.3, -1.4, 0.7], "RPBE": [1.13, 1.56, -4.0, -1.1, 0.9], "bonds_at_the_saddle": "Sc–N 4.23 Å", "log10_prefactor": 12.6}, {"step": "CH3NC(CH3)NCH2* → CH3NC(CH3)N* + CH2*", "rev-vdW-DF2": [-0.04, 1.3, 0.6, 2.9, 4.5], "r²SCAN+rVV10": [-0.09, 1.41, -0.6, 1.9, 3.7], "optB88-vdW": [-0.08, 1.22, 1.4, 3.6, 5.1], "RPBE": [-0.13, 0.7, 3.0, 4.7], "bonds_at_the_saddle": "C–N 2.28 Å", "log10_prefactor": 14.3}, {"step": "(Cp)* → cyclo[CCHCHCHCH]* + H*", "times": "2", "rev-vdW-DF2": [0.44, 1.57, -2.5, 0.2, 2.0], "r²SCAN+rVV10": [0.42, 1.66, -3.5, -0.7, 1.3], "optB88-vdW": [0.38, 1.62, -3.1, -0.3, 1.6], "RPBE": [0.47, 1.72, -4.1, -1.2, 0.8], "bonds_at_the_saddle": "C–H 1.59 Å", "log10_prefactor": 13.9}, {"step": "CH3NC(CH3)N* → CH3CNCH3* + N*", "rev-vdW-DF2": [0.52, 1.04, 1.6, 3.4, 4.7], "r²SCAN+rVV10": [0.6, 1.09, 1.1, 3.0, 4.3], "optB88-vdW": [0.5, 1.04, 1.5, 3.3, 4.6], "RPBE": [0.79, 1.46, -2.9, -0.3, 1.5], "bonds_at_the_saddle": "C–N 1.95 Å", "log10_prefactor": 12.5}, {"step": "cyclo[CCHCHCHCH]* → cyclo[CCCHCHCH]* + H*", "times": "2", "rev-vdW-DF2": [0.13, 1.21, 2.5, 4.4, 5.8], "r²SCAN+rVV10": [0.09, 1.25, 2.1, 4.1, 5.5], "optB88-vdW": [0.15, 1.26, 2.0, 4.0, 5.4], "RPBE": [0.4, 1.56, -1.2, 1.3, 3.1], "bonds_at_the_saddle": "C–H 1.82 Å", "log10_prefactor": 15.0}, {"step": "cyclo[CCCHCHCH]* → cyclo[CCCCHCH]* + H*", "times": "2", "rev-vdW-DF2": [0.27, 1.38, -0.9, 1.5, 3.1], "r²SCAN+rVV10": [0.25, 1.43, -1.4, 1.0, 2.8], "optB88-vdW": [0.2, 1.38, -0.9, 1.5, 3.1], "RPBE": [0.27, 1.43, -1.4, 1.0, 2.7], "bonds_at_the_saddle": "C–H 1.66 Å", "log10_prefactor": 13.6}, {"step": "CH3CNCH3* → CH3NCCH2* + H*", "rev-vdW-DF2": [-0.31, 0.74, 5.6, 6.7, 7.4], "r²SCAN+rVV10": [-0.33, 0.8, 5.0, 6.1, 7.0], "optB88-vdW": [-0.32, 0.76, 5.4, 6.5, 7.3], "RPBE": [0.05, 1.14, 1.3, 3.1, 4.4], "bonds_at_the_saddle": "C–H 1.71 Å", "log10_prefactor": 13.1}, {"step": "CH3NCCH2* → CH3NCCH* + H*", "rev-vdW-DF2": [-0.14, 0.87, 5.5, 6.9, 7.8], "r²SCAN+rVV10": [-0.17, 0.9, 5.1, 6.6, 7.6], "optB88-vdW": [-0.21, 0.82, 6.0, 7.3, 8.2], "RPBE": [-0.19, 0.87, 5.4, 6.8, 7.8], "bonds_at_the_saddle": "C–H 1.86 Å", "log10_prefactor": 14.5}, {"step": "CH3NCCH* → CH3N* + CHC*", "rev-vdW-DF2": [0.88, 1.4, -0.9, 1.6, 3.3], "r²SCAN+rVV10": [0.93, 1.47, -1.7, 0.9, 2.8], "optB88-vdW": [0.81, 1.34, -0.3, 2.1, 3.7], "RPBE": [0.96, 1.49, -1.9, 0.7, 2.6], "bonds_at_the_saddle": "C–N 2.18 Å", "log10_prefactor": 13.8}, {"step": "CH3N* → CH2N* + H*", "rev-vdW-DF2": [-0.01, 0.71, 7.3, 8.3, 9.0], "r²SCAN+rVV10": [-0.01, 0.77, 6.7, 7.8, 8.6], "optB88-vdW": [-0.07, 0.71, 7.2, 8.3, 9.0], "RPBE": [-0.14, 0.65, 7.9, 8.8, 9.5], "bonds_at_the_saddle": "C–H 1.69 Å", "log10_prefactor": 14.5}, {"step": "CH2N* → HCN* + H*", "rev-vdW-DF2": [0.19, 0.78, 5.9, 7.1, 7.9], "r²SCAN+rVV10": [0.18, 0.86, 5.0, 6.4, 7.3], "optB88-vdW": [0.11, 0.78, 5.9, 7.1, 7.9], "RPBE": [0.17, 0.87, 4.9, 6.3, 7.2], "bonds_at_the_saddle": "C–H 1.60 Å", "log10_prefactor": 13.9}, {"step": "CHC* → C2* + H*", "rev-vdW-DF2": [-0.18, 0.83, 5.2, 6.5, 7.5], "r²SCAN+rVV10": [-0.22, 0.86, 4.8, 6.2, 7.2], "optB88-vdW": [-0.19, 0.89, 4.5, 6.0, 7.0], "RPBE": [-0.1, 0.98, 3.6, 5.2, 6.3], "bonds_at_the_saddle": "C–H 1.62 Å", "log10_prefactor": 13.8}, {"step": "HCN* → HCN(g)", "rev-vdW-DF2": [1.78, 1.78, -2.2, 1.1, 3.3], "r²SCAN+rVV10": [1.89, 1.89, -3.3, 0.1, 2.5], "optB88-vdW": [1.86, 1.86, -3.0, 0.3, 2.7], "RPBE": [1.28, 1.28, 3.1, 5.4, 7.0], "log10_prefactor": 16.7}, {"step": "CH2* → CH* + H*", "rev-vdW-DF2": [-0.17, 0.93, 4.3, 5.8, 6.9], "r²SCAN+rVV10": [-0.21, 1.01, 3.5, 5.1, 6.3], "optB88-vdW": [-0.22, 0.93, 4.3, 5.8, 6.9], "RPBE": [-0.18, 1.0, 3.5, 5.2, 6.3], "bonds_at_the_saddle": "C–H 1.65 Å", "log10_prefactor": 14.0}, {"step": "C2* + CH* → CHCC*", "rev-vdW-DF2": [-0.28, 1.09, 1.1, 3.1, 4.6], "r²SCAN+rVV10": [-0.22, 1.19, 0.0, 2.2, 3.8], "optB88-vdW": [-0.27, 1.14, 0.6, 2.7, 4.2], "RPBE": [-0.32, 1.17, 0.3, 2.4, 4.0], "bonds_at_the_saddle": "C–C 2.10 Å", "log10_prefactor": 12.7}, {"step": "CHCC* + H* → CHCHC*", "times": "1/2", "rev-vdW-DF2": [-0.42, 1.19, 0.1, 2.3, 3.8], "r²SCAN+rVV10": [-0.43, -1.0, 1.4, 3.1], "optB88-vdW": [-0.4, 1.25, -0.5, 1.8, 3.4], "RPBE": [-0.47, 1.26, -0.6, 1.7, 3.3], "bonds_at_the_saddle": "C–H 1.62 Å", "log10_prefactor": 12.8}, {"step": "CHCHC* + C2* → CCHCHCC*", "times": "1/2", "rev-vdW-DF2": [0.15, 1.11, 0.4, 2.5, 4.0], "r²SCAN+rVV10": [0.25, 1.2, -0.5, 1.7, 3.3], "optB88-vdW": [0.23, 1.18, -0.3, 1.9, 3.5], "RPBE": [0.22, 1.22, -0.7, 1.6, 3.2], "bonds_at_the_saddle": "C–C 1.92 Å", "log10_prefactor": 12.3}, {"step": "CCHCHCC* → cyclo[CCCCHCH]*", "times": "1/2", "rev-vdW-DF2": [-0.82, 0.22, 10.2, 10.7, 11.0], "r²SCAN+rVV10": [-0.88, 0.27, 9.8, 10.3, 10.7], "optB88-vdW": [-0.79, 0.23, 10.2, 10.6, 11.0], "RPBE": [-0.9, 0.24, 10.1, 10.6, 10.9], "bonds_at_the_saddle": "C–C 2.30 Å", "log10_prefactor": 12.6}, {"step": "2 H* → H2*", "times": "25/4", "rev-vdW-DF2": [0.55, 1.13, 2.1, 4.2, 5.7], "r²SCAN+rVV10": [0.62, 1.21, 1.3, 3.5, 5.1], "optB88-vdW": [0.6, 1.19, 1.5, 3.7, 5.2], "RPBE": [0.55, 1.19, 1.5, 3.7, 5.2], "bonds_at_the_saddle": "H–H 1.36 Å", "log10_prefactor": 14.1}, {"step": "H2* → H2(g)", "times": "25/4", "rev-vdW-DF2": [0.22, 0.22, 11.9, 12.1, 12.3], "r²SCAN+rVV10": [0.24, 0.24, 11.7, 11.9, 12.1], "optB88-vdW": [0.22, 0.22, 11.8, 12.1, 12.2], "RPBE": [0.05, 0.05, 13.0, 13.1, 13.1], "log10_prefactor": 14.0}, {"step": "Sc* → Sc(s)"}, {"step": "5/2 ScSi(s) → 1/2 Sc5Si3(s) + Si*"}, {"step": "Sc(s) + Si* → ScSi(s)"}]}, {"dose": "SiHCl3", "sum": "1/2 Sc5Si3(s) + 2 SiHCl3(g) + N* → 5/2 ScSi(s) + SiCl4(g) + 1/2 N2(g) + 2 HCl(g)", "steps": [{"step": "SiHCl3(g) → SiH* + 3 Cl*", "times": "2", "note": "No minimum was found for SiHCl3*, whose pieces stand for it.", "rev-vdW-DF2": [-6.09, 0.0, 4.8, 4.8, 4.8], "r²SCAN+rVV10": [-6.39, 0.0, 4.8, 4.8, 4.8], "optB88-vdW": [-6.3, 0.0, 4.8, 4.8, 4.8], "RPBE": [-5.23, 0.0, 4.8, 4.8, 4.8]}, {"step": "SiH* → Si* + H*", "times": "2", "rev-vdW-DF2": [-0.17, 0.4, 9.0, 9.7, 10.2], "r²SCAN+rVV10": [-0.24, 0.42, 8.8, 9.5, 10.1], "optB88-vdW": [-0.21, 0.41, 8.9, 9.6, 10.1], "RPBE": [-0.25, 0.41, 8.9, 9.6, 10.2], "bonds_at_the_saddle": "Si–H 2.40 Å", "log10_prefactor": 13.2}, {"step": "1/2 Sc5Si3(s) + Si* → 5/2 ScSi(s)"}, {"step": "Cl* + Si* → SiCl*", "rev-vdW-DF2": [1.16, 1.19, -0.1, 2.1, 3.6], "r²SCAN+rVV10": [1.39, 1.39, -2.0, 0.5, 2.3], "optB88-vdW": [1.19, 1.19, -0.2, 2.0, 3.6], "RPBE": [1.32, 1.32, -1.2, 1.2, 2.9], "bonds_at_the_saddle": "Si–Cl 3.17 Å", "log10_prefactor": 12.5}, {"step": "SiCl* + Cl* → SiCl2*", "rev-vdW-DF2": [1.14, 1.16, 0.0, 2.2, 3.7], "r²SCAN+rVV10": [1.32, 1.34, -1.8, 0.7, 2.4], "optB88-vdW": [1.2, 1.21, -0.4, 1.8, 3.4], "RPBE": [1.27, 1.27, -1.0, 1.3, 3.0], "bonds_at_the_saddle": "Si–Cl 2.60 Å", "log10_prefactor": 12.4}, {"step": "SiCl2* + Cl* → SiCl3*", "rev-vdW-DF2": [1.28, 1.28, -1.2, 1.2, 2.8], "r²SCAN+rVV10": [1.3, 1.31, -1.5, 0.9, 2.6], "optB88-vdW": [1.31, 1.31, -1.5, 0.9, 2.6], "RPBE": [1.18, 1.19, -0.2, 2.0, 3.6], "bonds_at_the_saddle": "Cl–Si 2.56 Å", "log10_prefactor": 12.5}, {"step": "SiCl3* + Cl* → SiCl4(g)", "note": "No minimum was found for SiCl4*, whose pieces stand for it.", "rev-vdW-DF2": [4.11, 4.11, -28.2, -20.8, -15.5], "r²SCAN+rVV10": [4.1, 4.1, -28.2, -20.7, -15.5], "optB88-vdW": [4.31, 4.31, -30.4, -22.5, -17.0], "RPBE": [3.07, 3.07, -17.2, -11.6, -7.8], "log10_prefactor": 15.4}, {"step": "Cl* + H* → HCl(g)", "times": "2", "note": "No minimum was found for HCl*, whose pieces stand for it.", "rev-vdW-DF2": [2.94, 2.94, -15.9, -10.5, -6.7], "r²SCAN+rVV10": [3.12, 3.12, -17.9, -12.1, -8.1], "optB88-vdW": [3.08, 3.08, -17.5, -11.8, -7.8], "RPBE": [2.57, 2.57, -12.0, -7.2, -3.9], "log10_prefactor": 15.3}, {"step": "2 N* → N2*", "times": "1/2", "note": "Its lowest proposed path had no saddle. Any further barrier is the height of a pose on that path over the lowest one.", "rev-vdW-DF2": [1.14, -0.7, 1.8, 3.6], "r²SCAN+rVV10": [1.19, 1.27, -0.4, 2.1, 3.8], "optB88-vdW": [1.19, 1.34, -1.2, 1.4, 3.2], "RPBE": [0.78, 1.22, 0.1, 2.5, 4.1], "log10_prefactor": 13.2}, {"step": "N2* → N2(g)", "times": "1/2", "rev-vdW-DF2": [0.76, 0.76, 8.2, 9.5, 10.4], "r²SCAN+rVV10": [0.73, 0.73, 8.6, 9.8, 10.7], "optB88-vdW": [0.82, 0.82, 7.6, 9.0, 10.0], "RPBE": [0.24, 0.24, 13.0, 13.1, 13.1], "log10_prefactor": 16.2}]}, {"dose": "H2", "sum": "5/2 cyclo[CCCCHCH]* + 1/2 CHCC* + 5 H2(g) → 5/2 CpH(g) + 1/4 C2H2(g) + 1/2 C2*", "steps": [{"step": "CHCC* → C2* + CH*", "times": "1/2", "rev-vdW-DF2": [0.28, 1.37, -1.5, 1.0, 2.7], "r²SCAN+rVV10": [0.22, 1.41, -1.9, 0.6, 2.4], "optB88-vdW": [0.27, 1.41, -1.9, 0.6, 2.4], "RPBE": [0.32, 1.49, -2.7, -0.1, 1.8], "bonds_at_the_saddle": "C–C 2.10 Å", "log10_prefactor": 13.0}, {"step": "H2(g) → H2*", "times": "5", "rev-vdW-DF2": [-0.22, 0.0, 5.8, 5.7, 5.7], "r²SCAN+rVV10": [-0.24, 0.0, 5.8, 5.7, 5.7], "optB88-vdW": [-0.22, 0.0, 5.8, 5.7, 5.7], "RPBE": [-0.05, 0.0, 5.1, 5.2, 5.3]}, {"step": "H2* → 2 H*", "times": "5", "rev-vdW-DF2": [-0.55, 0.59, 7.3, 8.2, 8.8], "r²SCAN+rVV10": [-0.62, 0.59, 7.3, 8.1, 8.7], "optB88-vdW": [-0.6, 0.59, 7.3, 8.1, 8.7], "RPBE": [-0.55, 0.64, 6.7, 7.7, 8.3], "bonds_at_the_saddle": "H–H 1.36 Å", "log10_prefactor": 13.3}, {"step": "cyclo[CCCCHCH]* + H* → cyclo[CCCHCHCH]*", "times": "5/2", "rev-vdW-DF2": [-0.27, 1.11, 0.7, 2.8, 4.3], "r²SCAN+rVV10": [-0.25, 1.17, 0.1, 2.3, 3.8], "optB88-vdW": [-0.2, 1.18, 0.0, 2.2, 3.7], "RPBE": [-0.27, 1.17, 0.2, 2.3, 3.9], "bonds_at_the_saddle": "C–H 1.66 Å", "log10_prefactor": 12.6}, {"step": "cyclo[CCCHCHCH]* + H* → cyclo[CCHCHCHCH]*", "times": "5/2", "rev-vdW-DF2": [-0.13, 1.08, 1.9, 3.9, 5.3], "r²SCAN+rVV10": [-0.09, 1.16, 1.1, 3.2, 4.7], "optB88-vdW": [-0.15, 1.11, 1.6, 3.7, 5.1], "RPBE": [-0.4, 1.15, 1.1, 3.2, 4.7], "bonds_at_the_saddle": "C–H 1.82 Å", "log10_prefactor": 13.4}, {"step": "cyclo[CCHCHCHCH]* + H* → (Cp)*", "times": "5/2", "rev-vdW-DF2": [-0.44, 1.13, 1.2, 3.3, 4.8], "r²SCAN+rVV10": [-0.42, 1.24, 0.0, 2.3, 3.9], "optB88-vdW": [-0.38, 1.25, 0.0, 2.3, 3.9], "RPBE": [-0.47, 1.26, -0.1, 2.2, 3.8], "bonds_at_the_saddle": "C–H 1.59 Å", "log10_prefactor": 13.2}, {"step": "(Cp)* + H* → CpH*", "times": "5/2", "rev-vdW-DF2": [0.98, 1.2, 0.1, 2.3, 3.9], "r²SCAN+rVV10": [1.05, 1.3, -1.0, 1.4, 3.1], "optB88-vdW": [1.03, 1.28, -0.8, 1.6, 3.3], "RPBE": [1.17, 1.3, -1.0, 1.5, 3.2], "bonds_at_the_saddle": "C–H 1.38 Å", "log10_prefactor": 12.9}, {"step": "CpH* → CpH(g)", "times": "5/2", "rev-vdW-DF2": [1.43, 1.43, 1.7, 4.3, 6.1], "r²SCAN+rVV10": [1.5, 1.5, 0.9, 3.7, 5.6], "optB88-vdW": [1.49, 1.49, 1.0, 3.8, 5.7], "RPBE": [0.31, 0.31, 13.0, 13.1, 13.1], "log10_prefactor": 16.9}, {"step": "2 CH* → C2H2*", "times": "1/4", "rev-vdW-DF2": [-0.28, 1.08, 1.3, 3.4, 4.8], "r²SCAN+rVV10": [-0.15, 1.21, -0.1, 2.2, 3.8], "optB88-vdW": [-0.2, 1.11, 1.0, 3.1, 4.5], "RPBE": [-0.19, 1.17, 0.4, 2.6, 4.1], "bonds_at_the_saddle": "C–C 2.27 Å", "log10_prefactor": 12.9}, {"step": "C2H2* → C2H2(g)", "times": "1/4", "rev-vdW-DF2": [2.1, 2.1, -4.8, -1.0, 1.6], "r²SCAN+rVV10": [2.21, 2.21, -6.0, -2.0, 0.8], "optB88-vdW": [2.05, 2.05, -4.3, -0.6, 2.0], "RPBE": [1.4, 1.4, 2.6, 5.1, 6.9], "log10_prefactor": 17.4}]}]}, "competing_reactions": {"fastest_steps_of_each_reactant_and_ligand": {"Sc(Me-amd)Cp2*": [{"step": "Sc(Me-amd)Cp2* → Sc(Me-amd)(Cp)* + (Cp)*", "values": "as above"}, {"step": "Sc(Me-amd)Cp2* → Sc(cyclo[CCHCHCHCH])(Me-amd)(Cp)* + H*", "rev-vdW-DF2": [-0.24, 0.94, 5.0, 6.5, 7.5], "r²SCAN+rVV10": [-0.31, 0.99, 4.4, 6.0, 7.2], "optB88-vdW": [-0.29, 0.95, 4.9, 6.4, 7.5], "RPBE": [-0.32, 0.95, 4.9, 6.4, 7.5], "bonds_at_the_saddle": "C–H 1.67 Å", "log10_prefactor": 14.7}, {"step": "Sc(Me-amd)Cp2* → ScCp2* + Me-amd*", "rev-vdW-DF2": [-0.17, 0.87, 4.5, 6.2, 7.3], "r²SCAN+rVV10": [-0.22, 0.84, 4.9, 6.5, 7.6], "optB88-vdW": [-0.09, 0.85, 4.7, 6.3, 7.5], "RPBE": [-0.82, 0.54, 8.1, 9.1, 9.8], "bonds_at_the_saddle": "Sc–N 2.65 Å", "log10_prefactor": 13.8}, {"step": "Sc(Me-amd)Cp2* → Sc(Me-amd)Cp2(g)", "rev-vdW-DF2": [2.62, 2.62, -5.8, -0.9, 2.4], "r²SCAN+rVV10": [2.67, 2.67, -6.3, -1.4, 2.0], "optB88-vdW": [2.8, 2.8, -7.7, -2.6, 1.0], "RPBE": [-0.06, 0.0, 13.0, 13.1, 13.1], "log10_prefactor": 22.1}], "H2*": [{"step": "H2* → H2(g)", "values": "as above"}, {"step": "H2* → 2 H*", "values": "as above"}], "Me-amd*": [{"step": "Me-amd* → CH3NC(CH3)NCH2* + H*", "rev-vdW-DF2": [0.45, 1.42, -0.4, 1.9, 3.6], "r²SCAN+rVV10": [0.49, 1.54, -1.6, 0.9, 2.7], "optB88-vdW": [0.4, 1.45, -0.7, 1.7, 3.4], "RPBE": [0.57, 1.53, -1.6, 0.9, 2.7], "bonds_at_the_saddle": "C–H 1.84 Å", "log10_prefactor": 14.4}, {"step": "Me-amd* → CH3CNCH3* + CH3N*", "rev-vdW-DF2": [0.76, 1.65, -4.0, -1.2, 0.8], "r²SCAN+rVV10": [0.86, 1.8, -5.7, -2.6, -0.3], "optB88-vdW": [0.73, 1.56, -3.2, -0.5, 1.5], "RPBE": [0.98, 2.02, -8.0, -4.5, -2.0], "bonds_at_the_saddle": "N–C 2.12 Å", "log10_prefactor": 13.3}], "(Cp)*": [{"step": "(Cp)* → cyclo[CCHCHCHCH]* + H*", "values": "as above"}]}, "the_precursor_alone": {"about": "One dose and purge of the precursor on the clean face at 400 °C, in rev-vdW-DF2's simulation.", "gases_given_off_less_taken_up_per_nm2": {"H2(g)": 3.6, "Sc(Me-amd)Cp2(g)": -0.86, "CpH(g)": 0.0084}, "left_on_each_nm2": {"cyclo[CCCCHCH]*": 1.3, "N*": 0.48, "Sc(Me-amd)(Cp)*": 0.41, "CN*": 0.39, "CHCC*": 0.27, "C*": 0.11}, "one_of_its_routes": "Sc(Me-amd)Cp2(g) → Sc(Me-amd)(Cp)* + cyclo[CCCCHCH]* + 3/2 H2(g)", "steps": [{"step": "Sc(Me-amd)Cp2(g) → Sc(Me-amd)Cp2*", "values": "as above"}, {"step": "Sc(Me-amd)Cp2* → Sc(Me-amd)(Cp)* + (Cp)*", "values": "as above"}, {"step": "(Cp)* → cyclo[CCHCHCHCH]* + H*", "values": "as above"}, {"step": "cyclo[CCHCHCHCH]* → cyclo[CCCHCHCH]* + H*", "values": "as above"}, {"step": "cyclo[CCCHCHCH]* → cyclo[CCCCHCH]* + H*", "values": "as above"}, {"step": "2 H* → H2*", "times": "3/2", "values": "as above"}, {"step": "H2* → H2(g)", "times": "3/2", "values": "as above"}]}, "by_thermodynamics": {"about": "Each reactant's most favourable overall reaction by itself or with the film, whatever its rate, among the calculated solids and this network's gases, by rev-vdW-DF2's free energy at 300 °C.", "Sc(Me-amd)Cp2": {"reaction": "21/2 ScSi(s) + Sc(Me-amd)Cp2(g) → 19/2 ScH2(s) + 2 ScN(s) + 21/2 SiC(s) + 7/2 C(s)", "agreement": "The functionals agree on the sign at 300 °C, where they differ by up to 9.52 eV, or 87% of its mean size."}, "SiHCl3": {"reaction": "ScSi(s) + SiHCl3(g) → ScCl3(s) + 2 Si(s) + 1/2 H2(g)", "agreement": "The functionals agree on the sign at 300 °C, where they differ by up to 1.39 eV, or 70% of its mean size."}, "H2": "none"}, "decomposition_in_the_gas": {"method": "Single points in Gaussian bases in our DFT code, on PBE0-D3(BJ) structures, for the single steps that a search with the learned potential OrbMol-v2 found likeliest. Saddles have transition-state theory's rates, and bonds that break without one a ceiling, from rejoining at every collision. The rates are for 10 Pa of the vapour in 100 Pa of N2, and are forward ones alone, so less is lost where the products rejoin. Surfaces, chains and routes of several steps aren't counted, and can be far faster. Against 5 measured rates of silanes' and aluminium alkyls' eliminations at high pressure, the rates were off by a mean factor of 18.1 in ωB97M-V, 19.8 in PBE0-D3(BJ) and 86.0 in r²SCAN-D4. As free-energy barriers, in ωB97M-V, 8 differences between them of over 0.2 eV (0.68 on average) were 29% off, and 100% had the right sign. So ωB97M-V missed our pass mark (tenfold, with differences under 50% off and 85% right in sign). No transition metal's rate was checked, nor the slowing at low pressure. These rates aren't in the simulation.", "Sc(Me-amd)Cp2": {"fastest_at_400_°C": "Sc(Me-amd)Cp2 → Sc(CH3)Cp2 + CH3NCNCH3", "doubts": ["The total lacks Sc(Me-amd)Cp2 → ScHCp2 + CH3NC(CH3)NCH2, which has no rate but may be faster."], "log10 of a ceiling on the calculated channels' forward rate per second at 200, 300 and 400 °C": {"ωB97M-V": [-14.4, -9.5, -6.1], "PBE0-D3(BJ)": [-13.9, -8.6, -5.5], "r²SCAN-D4": [-12.3, -7.7, -4.3], "ωB97M(2)": [-14.4, -9.6, -6.1], "CCSD(T)": [-14.2, -9.4, -6.0]}}, "SiHCl3": {"fastest_at_400_°C": "SiHCl3 → SiCl2 + HCl", "log10 of the calculated channels' forward rate per second at 200, 300 and 400 °C": {"ωB97M-V": [-18.0, -12.5, -8.6], "PBE0-D3(BJ)": [-16.2, -11.0, -7.4], "r²SCAN-D4": [-15.6, -10.5, -7.0], "ωB97M(2)": [-18.8, -13.1, -9.2], "CCSD(T)": [-18.4, -12.8, -8.9]}}, "H2": {"fastest_at_400_°C": "H2 → 2 H", "log10 of a ceiling on the calculated channels' forward rate per second at 200, 300 and 400 °C": {"ωB97M-V": [-39.8, -31.6, -25.8], "PBE0-D3(BJ)": [-38.0, -30.1, -24.5], "r²SCAN-D4": [-39.4, -31.3, -25.6], "ωB97M(2)": [-39.8, -31.6, -25.8], "CCSD(T)": [-40.2, -31.9, -26.1]}}}}, "simulated_growth": {"about": "Simulated every 25 °C. Growth is the metal's atoms a nm² in the last cycle, and counts from 0.15. It's unlimited, as in chemical vapour deposition, if it's over 30 or if a dose of the precursor by itself still deposits over a quarter as much after 200 to 1,900 s of it, on the shared steps, which lack any traps or routes that this cycle's add. That deposit may then still be changing, by tenfold or more. What one reactant deposits otherwise is named at about that share, and etching is a net loss of the metal. Such rates assume an endless supply of gas. Self-limited growth needn't be saturated, since the cycle may clear the residues that stop a reactant by itself. A window is where growth is self-limited, the metal's share of the deposit is within 9 at.% of the film's, the precursor doesn't go on depositing with its residues, and no foreign solid is named. One is named only if it's favoured at the end of every dose (in unlimited growth, of the precursor's), among the elements and the incomplete set of compounds, nearly all binary, that were calculated. The face also has to hold over one atom a nm² of each of its foreign elements, even if only in whole ligands, so a solid may be favoured within a window too. Of several, the one that gains most for each of its atoms is named, though another may be more stable. All four functionals put every checked deposition from a halide, a carbonyl or RuO4 too far uphill, by about half of its enthalpy's mean size, so a lack of growth, or etching, may be false even where they agree.", "doubt": "As the precursor lands, a ligand already lets go of much of its hold on the metal, so its binding includes that, and its first barriers aren't those of the whole molecule. Whether a search finds such a form is partly chance, and can make similar precursors' binding differ by over 2 eV. The precursor's carbon has no sink in the model's main runs, so any that stays shuts the face, and limits the growth by assumption. A lack of deposition by the precursor alone, or a window's upper end, is therefore no sign that it's stable. In the other limit, if its carbon can also become graphite with no barrier, which may be too easy, the precursor alone first goes on depositing at 450 °C in rev-vdW-DF2. Only bare C atoms and chains become graphite, so any other fragments can jam the face, and delay that by over 100 K. Near or below the simulated amounts of N*, DFT's layers rebuild the face or react, so their saturation is unsure, and a real face may go on reacting.", "rev-vdW-DF2": {"outcomes": {"50 °C": "no growth of ScSi, with solid ScCl3 favoured", "75 to 250 °C": "no growth of ScSi, with solid SiC favoured", "275 to 425 °C": "no growth of ScSi, with solid C favoured", "450 to 475 °C": "self-limited growth, with solid C favoured", "500 to 525 °C": "no growth of ScSi, with solid C favoured", "550 to 650 °C": "self-limited growth, with solid C favoured"}, "°C": [100, 150, 200, 250, 300, 350, 400], "Sc in a cycle": [0, 0, 0, 0, 0, 0.028, 0.069], "Si in a cycle": [0, 0, 0, 0, 0, 0.028, 0.069], "Sc from the precursor alone, with no sink for its carbon": [0, 0, 0, 0, 0, 0.026, 0], "Sc from the precursor alone, if its residues can form solids, and its carbon graphite, with no barrier": [0, 0, 0, 0, 0, 0.021, 0.049], "still_changing_in_the_last_cycle": "350 to 375 °C", "C left in broken ligands by its first dose": [0, 0.0077, 0.18, 2.8, 5.8, 6.4, 8.1], "at_400_°C_where_the_cycles_give_no_growth": {"left_on_each_nm2": {"N*": 9.3, "Cl*": 6.8, "cyclo[CCCCHCH]*": 0.63, "C2*": 0.16}}}, "r²SCAN+rVV10": {"outcomes": {"50 to 75 °C": "no growth of ScSi, with solid ScCl3 favoured", "100 to 500 °C": "no growth of ScSi, with solid SiC favoured", "525 to 575 °C": "self-limited growth, with solid SiC favoured", "600 to 650 °C": "self-limited growth, with solid C favoured"}, "°C": [100, 150, 200, 250, 300, 350, 400], "Sc in a cycle": [0, 0, 0, 0, 0, 0, 0], "Si in a cycle": [0, 0, 0, 0, 0, 0, 0], "Sc from the precursor alone, with no sink for its carbon": [0, 0, 0, 0, 0, 0, 0.0099], "Sc from the precursor alone, if its residues can form solids, and its carbon graphite, with no barrier": [0, 0, 0, 0, 0, 0, 0.014], "still_changing_in_the_last_cycle": "450 °C", "C left in broken ligands by its first dose": [0, 0, 0.07, 0.87, 5.6, 7.5, 11], "at_400_°C_where_the_cycles_give_no_growth": {"left_on_each_nm2": {"Cl*": 6.5, "N*": 4.2, "Sc(cyclo[CCHCHCHCH])(Cp)*": 1.5, "Si*": 0.67}, "most_limiting_step": "The face is still slowly filling with N, of which the doses remove less than they bring."}}, "optB88-vdW": {"outcomes": {"50 to 225 °C": "no growth of ScSi, with solid SiC favoured", "250 to 400 °C": "no growth of ScSi, with solid C favoured", "425 to 525 °C": "no growth of ScSi, with solid ScN favoured", "550 to 575 °C": "no growth of ScSi, with solid C favoured", "600 to 650 °C": "self-limited growth, with solid C favoured"}, "°C": [100, 150, 200, 250, 300, 350, 400], "Sc in a cycle": [0, 0, 0, 0, 0, 0.023, 0.028], "Si in a cycle": [0, 0, 0, 0, 0, 0.023, 0.028], "Sc from the precursor alone, with no sink for its carbon": [0, 0, 0, 0, 0, 0.026, 0], "Sc from the precursor alone, if its residues can form solids, and its carbon graphite, with no barrier": [0, 0, 0, 0, 0, 0.029, 0.0052], "still_changing_in_the_last_cycle": "350 to 425 °C", "C left in broken ligands by its first dose": [0, 0.015, 0.2, 1.9, 6.1, 6.8, 8.9], "at_400_°C_where_the_cycles_give_no_growth": {"left_on_each_nm2": {"N*": 11, "Cl*": 6.9, "cyclo[CCCCHCH]*": 0.31, "C2*": 0.29}, "most_limiting_step": "None was found within a few cycles, but making HCN* → HCN(g) ten times faster both ways helps later. Over the last 20 of 200 more cycles the mean growth is 0.04 with that haste, and 0.012 without. No other step was followed so long."}}, "RPBE": {"outcomes": {"50 to 550 °C": "no growth of ScSi", "575 to 650 °C": "etching"}, "°C": [100, 150, 200, 250, 300, 350, 400], "Sc in a cycle": [0, 0, 0, 0, 0, 0, 0], "Si in a cycle": [0, 0, 0, 0, 0, 0, 0], "Sc from the precursor alone, with no sink for its carbon": [0, 0, 0, 0, 0, 0, 0], "Sc from the precursor alone, if its residues can form solids, and its carbon graphite, with no barrier": [0, 0, 0, 0, 0, 0, 0], "C left in broken ligands by its first dose": [0, 0, 0, 0, 0, 0, 0], "at_400_°C_where_the_cycles_give_no_growth": {"left_on_each_nm2": {"Cl*": 3.2, "Si*": 0.52}, "most_limiting_step": "Sc(Me-amd)Cp2(g) → Sc(Me-amd)Cp2*, in the dose and purge of Sc(Me-amd)Cp2. Its barrier on the bare face is 0.06 eV. Made ten times faster both ways, it raises the growth a few cycles later from 3e-05 to 5.5e-05, the most of 55 tried that pile up no residue. Over the last 20 of 200 more cycles the mean growth is 5.5e-05 with that haste, and 3e-05 without."}}, "rev-vdW-DF2, if every adsorbate crowds every other": {"50 to 225 °C": "no growth of ScSi, with solid ScCl3 favoured", "250 to 450 °C": "no growth of ScSi, with solid C favoured", "475 °C": "no growth of ScSi", "500 °C": "no growth of ScSi, with solid SiC favoured", "525 to 600 °C": "no growth of ScSi", "625 to 650 °C": "self-limited growth, with solid Sc2C3 favoured"}, "rev-vdW-DF2, if a metal atom can join or leave the film with one halogen, as at a kink": {"50 °C": "no growth of ScSi, with solid ScCl3 favoured", "75 to 250 °C": "no growth of ScSi, with solid SiC favoured", "275 to 600 °C": "no growth of ScSi, with solid C favoured", "625 to 650 °C": "etching, with solid C favoured"}}, "one_simulated_cycle": {"about": "Cycle 75 of rev-vdW-DF2's simulation at 450 °C, on each nm². Only the largest amounts are given.", "doses": [{"dose": "Sc(Me-amd)Cp2", "gases_given_off_less_taken_up": {"H2(g)": 1.2, "Sc(Me-amd)Cp2(g)": -0.18, "HCN(g)": 0.031, "N2(g)": 0.026}, "left_after_its_purge": {"Cl*": 6.3, "N*": 3.5, "cyclo[CCCCHCH]*": 1.8, "C2*": 0.51, "CHCC*": 0.48, "CN*": 0.15}, "change_in_solids": {"ScSi(s)": -0.12, "Sc5Si3(s)": 0.057}}, {"dose": "SiHCl3", "gases_given_off_less_taken_up": {"SiHCl3(g)": -2400, "SiCl2(g)": 2400, "HCl(g)": 2400, "H2(g)": 1.3, "SiCl4(g)": 1.1, "N2(g)": 0.052, "HCN(g)": 0.016}, "left_after_its_purge": {"Cl*": 6.9, "N*": 3.4, "cyclo[CCCCHCH]*": 1.8, "C2*": 0.6, "CHCC*": 0.46, "CN*": 0.13}, "change_in_solids": {"ScSi(s)": 0.29, "Sc5Si3(s)": -0.057}}, {"dose": "H2", "gases_given_off_less_taken_up": {"H2(g)": -1.3, "HCl(g)": 0.55, "CpH(g)": 0.41, "C2H2(g)": 0.16, "HCN(g)": 0.091, "N2(g)": 0.035, "CH4(g)": 0.034}, "left_after_its_purge": {"Cl*": 6.3, "N*": 3.3, "cyclo[CCCCHCH]*": 1.3, "C2*": 0.63, "CHCC*": 0.31, "CN*": 0.1}, "change_in_solids": {}}]}, "simulated_window_up_to_400_°C": {"rev-vdW-DF2": "none", "r²SCAN+rVV10": "none", "optB88-vdW": "none", "RPBE": "none", "agreement": "No functional has one.", "rev-vdW-DF2, if every adsorbate crowds every other": "none", "rev-vdW-DF2, if a metal atom can join or leave the film with one halogen, as at a kink": "none"}}